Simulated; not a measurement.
{"formula": "Na6UO6", "space_group": "R-3", "property": "refractive index and optical absorption", "method": {"name": "r²SCAN with spin–orbit coupling, by independent particles, with the shift that would give HSE06's gap without the coupling, and without excitons, local fields or phonons", "program": "dft", "known_error": "In our tests it missed 15 measured gaps of compounds of Tl, Pb or Bi by 0.4 eV on average, mostly too low, and eight refractive indices were 4% too high."}, "notes": ["Each transition is smeared by 0.1 eV, which limits how well an onset is placed.", "The remaining notes are on the crystal's structure and ground state.", "Where empty 5f levels set the gap, that in r²SCAN can be far narrower than a hybrid functional's, and we haven't tested it against measurement.", "With spin–orbit coupling a gap in r²SCAN is usually too narrow, so it needn't be nearer the real one than the gap without."], "caution": "Some of these results are doubtful; see the notes after them.", "values": {"refractive_index_at_long_wavelengths": 1.72, "electronic_permittivity": 2.96, "refractive_index_at_589_nm": 1.76, "refractive_index_at_589_nm_by_polarisation": {"across c": 1.75, "along c": 1.77}, "birefringence_at_long_wavelengths": 0.015, "birefringence_at_589_nm": 0.017, "abbe_number": 29, "onset_of_direct_absorption_at_1_per_μm_eV": 3.96, "onset_above_band_gap_eV": 0.05, "onset_of_direct_absorption_at_10_per_μm_eV": 5.42, "direct_absorption_at_589_nm_per_μm": 0, "efficiency_of_an_ideal_solar_cell_0.5_μm_thick_by_direct_absorption_percent": 0.0}, "structure": {"cell": {"a": 9.054, "c": 7.691}, "sites": [["Na", "18f", 0.0411, 0.2602, 0.6692], ["U", "3a", 0, 0, 0], ["O", "18f", 0.0486, 0.2091, 0.1592]], "relaxed_in": "r²SCAN", "starting_structure": "a guess, made by putting other elements into another crystal's structure, and relaxing or resizing it with learned potentials"}, "ground_state": {"method": "r²SCAN", "program": "dft", "energy_above_hull_meV_per_atom": 0, "magnetic_order": "none"}, "notes_on_the_results": {"notes": ["Every transition is moved up by 1.67 eV, which without the coupling would make the least direct gap 4.25 eV, as in HSE06. The coupling narrows r²SCAN's least direct gap by 0.32 eV, to 2.26 eV, which the shift makes 3.93 eV. It narrows r²SCAN's band gap by 0.32 eV, and the same change turns the 4.22 eV in HSE06 into 3.90 eV.", "The polarisations' onsets lie close together: their spread, from where one reaches 1 per μm to where all do, is 0.06 eV.", "Up to 11 eV, the mean ε₂, smoothed by 0.1 eV, has 5 peaks, of which the lowest in energy and the most prominent are 0.44 at 4.6 eV, 3.8 at 5.7 eV, 4.7 at 8.0 eV and 3.5 at 9.0 eV.", "Without the coupling, by the same functional and shift, absorption would reach 1 per μm at 4.68 eV, which is 0.46 eV above its band gap of 4.22 eV; the spread between polarisations would be 0.66 eV; the index at 589 nm would be 1.76; the Abbe number would be 29.3; a film's efficiency would be 0.0%.", "With an empty 5f shell, the real absorption can begin far under HSE06's gap. UO₃'s begins about 1 eV under it (Wei et al., Chem. Sci. 16, 6744, 2025), and uranyl salts absorb from 2.5 eV (Skrodzki et al., Sci. Rep. 8, 11629, 2018), though our HSE06 gives UO₂F₂ a gap of 5.0 eV. r²SCAN misplaces the f levels of uranium, so the transitions from or to them are unreliable."]}, "run_times": {"this_property": ["r²SCAN single point (13 atoms, 4×4×4 k-mesh): 8 s on 4 vCPUs (Intel Xeon).", "HSE06 single point (13 atoms, 4×4×4 k-mesh): 17 s on 16 vCPUs (AMD EPYC).", "r²SCAN+SOC single point with band energies (13 atoms, 4×4×4 k-mesh, with a search for the band edges over many further k-points): 11 s on 16 vCPUs (Intel Xeon).", "r²SCAN+SOC single point with independent-particle optics (13 atoms, 144 k-points, 3,888-point k-mesh for the optics, 104 empty bands): 38 min on 32 vCPUs (Intel Xeon).", "r²SCAN single point with independent-particle optics (13 atoms, 144 k-points, 3,888-point k-mesh for the optics, 104 bands): 55 s on 16 vCPUs (AMD EPYC).", "r²SCAN single point with independent-particle optics (13 atoms, 100 k-points, 104 bands, k·p interpolation between the k-points): 65 s on 4 vCPUs (Intel Xeon).", "Together these used 21 vCPU-hours."]}}